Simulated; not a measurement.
{"subject": "Diffusion of one Ge adatom on bare cubic TaN(100), distorted", "series": ["Adatoms on bare cubic TaN(100), distorted, in which the adatom changes", "Ge adatoms on bare faces of compounds and semiconductors, in which the substrate changes"], "substrate": "The cell has Ta₄₈N₄₈ and one adatom, in 12.41 × 12.41 Å at 90°, and is 20.4 Å high. The slab was cut from the bulk crystal, with 3 atomic layers. The lowest is held at the bulk's places. The best arrangements from annealing with the learned potential PET-MAD-S were at most 0.01 eV lower in DFT. Its lattice constants are r²SCAN+rVV10's. Real cubic TaN has vacancies. This perfect, thin slab distorts, which in r²SCAN+rVV10 lifts one top N in four and lowers the energy by about 0.17 eV for each top Ta. That pattern is this cell's, not a measured one, and another functional or an adsorbate can change it. The clean slab was relaxed in each semilocal method, also from one random shake, which found nothing lower by over 0.02 eV.", "method": {"rev-vdW-DF2": "Plane-wave PAW in the DFT code, with a cutoff of 510 eV (the middle of a smooth one), 3 × 3 k-points centred on Γ, Gaussian smearing of 0.15 eV extrapolated to zero, and a dipole correction. Sites and saddles were run without spin, unless a test of each found a lower magnetic state. Each site and saddle is converged to 0.03 eV/Å on DFT's own forces, and each saddle's DFT curvature along its path is negative or nearly zero, unless a doubt says otherwise. Forces had an SCF tolerance of 1e-6 eV an atom, which is looser than the default. Each energy had the default, and the program's search for lower electronic states. In a magnetic slab that search keeps the order of the slab's moments.", "r²SCAN+rVV10": "Converged in the same way in the same cell, with a cutoff of 510 eV. Its points began at rev-vdW-DF2's, and it had no search of its own for other sites or paths.", "RPBE": "Converged in the same way in the same cell, with a cutoff of 510 eV. Its points began at rev-vdW-DF2's, and it had no search of its own for other sites or paths.", "search": "The learned potential PET-MAD-S v1.6.0 and then PET-OMAD-S v1.0.0, corrected to this case's 116 rev-vdW-DF2 points, proposed the structures. From 21 unlike places it found 5 sites and traced 9 paths between sites. Exchange with the surface's atoms isn't covered. Every energy here is DFT's, but which sites a saddle joins, and the stability of each point in other directions, rest on that corrected potential.", "left_out": "The energies have no zero-point or thermal part, and no spin–orbit coupling. The cell is neutral, and the surface has no defects but those named."}, "known_errors": ["Against 87 measured barriers on flat faces, mostly of metals, r²SCAN+rVV10's median error is 26% (0.08 eV), more often too high than too low, which misses our mark of 20%. Between cases that share an adatom or a substrate and differ by over 0.1 eV, it has the right order in 169 of 186 pairs, with a mean error of 47% of the mean difference. The measurements have errors too, and those of different laboratories sometimes differ severalfold. Only 9 of them aren't on metals (Ge(001), Si(001), TiO2(110), graphene), and there the median error is 31% (0.09 eV), or 26% in PBEsol.", "Against 26 measured adsorption energies of metal atoms, nearly all on metals, r²SCAN+rVV10's median error is 26% (0.53 eV; always guessing the measured median gives 15%), and it binds too strongly in 21. That misses our mark of 10%.", "A harder search from other starts, begun on another potential, was made for 19 random cases of this sort (4 slower ones, on the less symmetric faces above all, had not ended, and may do worse). It changed 1 of 18 barriers by over 0.03 eV (+0.12 eV), and 3 more had a value in only one of the searches. Rearranged structures are only met by chance, and it met one over 0.1 eV below the usual search's lowest in 4 of those cases. In one its lowest site was 0.1 eV (3%) lower.", "Thicker or wider slabs of this sort weren't tried with an adatom."], "meanings": "An adsorption energy is from the clean slab and the free atom, and is negative where the atom binds. A barrier for hopping is the highest saddle on the lowest route that was found from the adatom's lowest site to a copy of it, less that site's energy. A structure counts as rearranged, and not as a site, if an atom of the slab has left its place, or if the adatom lies over 2 Å below where it would touch the slab from above (by covalent radii).", "doubts": ["Some of these results are doubtful; see the notes after them."], "energies_eV": {"barrier for hopping, in the easiest direction": {"rev-vdW-DF2": 0.839, "r²SCAN+rVV10": 1.018, "RPBE": 0.843}, "adsorption energy": {"rev-vdW-DF2": -3.833, "r²SCAN+rVV10": -4.044, "RPBE": -3.174}}, "agreement_between_methods": ["The barrier for hopping spans 0.179 eV among these 3 methods, or 20% of their mean size.", "The adsorption energy spans 0.870 eV among these 3 methods, or 24% of their mean size.", "They agree on the sign of each energy that more than one of them gives."], "rates_per_second": {"about": "At 25, 100, 250 and 400 °C, for crossing one copy of that saddle from the site that its barrier counts from, by transition-state theory with no tunnelling or recrossing. Every method takes rev-vdW-DF2's prefactors, which treat the adatom alone, on a held slab, as a quantum harmonic oscillator. The prefactors haven't been checked against measurements, and an error of 0.1 eV in a barrier changes a rate 49-fold at 25 °C and 5.6-fold at 400 °C.", "hopping, in the easiest direction": {"prefactor": "2.4e12, 2.4e12, 2.4e12, 2.4e12 (from vibrations of 2.5, 2.6 and 6.1 THz at the site, and 3.6 and 4.6 THz across the saddle)", "rev-vdW-DF2": "1.6e-2, 1.1e1, 2.0e4, 1.2e6", "r²SCAN+rVV10": "1.5e-5, 4.3e-2, 3.7e2, 5.7e4", "RPBE": "1.4e-2, 9.9e0, 1.8e4, 1.2e6", "fastest_over_slowest": "1.1e3, 2.6e2, 53, 22"}}, "routes_in_rev-vdW-DF2": {"barrier for hopping, in the easiest direction": "Routes of this height span the whole plane. On the corrected potential one of them has 2 moves, of 3.1 and 3.1 Å, and advances by (0.0, 6.2) Å."}, "sites_and_saddles_in_rev-vdW-DF2": {"lowest site": {"nearest_neighbours_A": "1 N at 2.03, 2 Ta at 2.91, 2 Ta at 3.01", "height_over_the_clean_slab's_outermost_atom_A": 1.48, "most_displaced_atom_of_the_slab": "N, by 0.24 Å", "adatom's_Bader_charge_e": -0.15, "adatom's_Hirshfeld_moment_muB": 0.0, "change_in_the_work_function_eV": 0.18, "atoms_around_the_adatom_A": "Ge 0.00 0.00 0.00; N 0.07 0.00 -2.03; Ta -1.65 -1.48 -1.89; Ta -1.65 1.48 -1.89; Ta 1.65 -1.65 -1.91; Ta 1.65 1.65 -1.91; N 3.11 0.00 -1.69; N -3.22 0.00 -1.57; N -0.01 -3.13 -1.84; N -0.01 3.13 -1.84; Ta -0.15 0.00 -4.14"}, "saddle of the hop": {"energy_over_the_lowest_site_eV": 0.839, "nearest_neighbours_A": "1 N at 2.67, 1 N at 2.68, 2 Ta at 2.70", "height_over_the_clean_slab's_outermost_atom_A": 1.75, "most_displaced_atom_of_the_slab": "N, by 0.16 Å", "adatom's_Bader_charge_e": -0.13, "adatom's_Hirshfeld_moment_muB": 0.0, "change_in_the_work_function_eV": 0.22, "adatom's_rough_share_of_the_motion_along_the_path": 0.91, "atoms_around_the_adatom_A": "Ge 0.00 0.00 0.00; N -0.02 -1.63 -2.12; N 0.02 1.63 -2.12; Ta 1.63 -0.06 -2.15; Ta -1.63 0.06 -2.15; N -3.08 -1.57 -1.90; N 3.08 1.57 -1.90; N 3.16 -1.55 -1.82; N -3.16 1.55 -1.82; Ta 1.63 -3.05 -2.23; Ta -1.63 3.05 -2.23"}}, "clean_surface": {"work_function_eV": {"rev-vdW-DF2": 3.69, "r²SCAN+rVV10": 3.33, "RPBE": 3.24}, "top_layer's_d_band_centre_from_the_Fermi_level_eV": {"rev-vdW-DF2": {"Ta": 0.46}}, "largest_Hirshfeld_moment_of_an_atom_muB": {"rev-vdW-DF2": 0.0, "r²SCAN+rVV10": 0.34, "RPBE": 0.0}}, "free_atom": {"moment_muB": {"rev-vdW-DF2": 2.0, "r²SCAN+rVV10": 2.0, "RPBE": 2.0}}, "notes_on_the_results": {"doubts": ["The clean slab is magnetic in r²SCAN+rVV10 (up to 0.34 μB on an atom), but not in rev-vdW-DF2 and RPBE. That magnetism may be an error of the functional, which its values then carry."]}, "run_times": ["r²SCAN+rVV10 relaxation of a clean slab (96 atoms): 7,028 s on 16 vCPUs (AMD EPYC).", "rev-vdW-DF2 relaxation of a clean slab, 2 runs (96 atoms): 578 to 790 s each on 16 vCPUs (AMD EPYC).", "search for sites and paths on the learned potential PET-MAD-S v1.6.0 (97 atoms): 447 s on 8 vCPUs (AMD EPYC).", "rev-vdW-DF2 single points that steer the search in the DFT code, 9 runs (97 atoms): 104 to 1,610 s each on 16 vCPUs (AMD EPYC, AMD EPYC 9755, Intel Xeon, Intel Xeon 6975P-C).", "search for sites and paths on the learned potential PET-OMAD-S v1.0.0, corrected to the DFT points so far, 8 runs (97 atoms): 168 to 1,046 s each on 8 vCPUs (AMD EPYC, Intel Xeon).", "rev-vdW-DF2 points that settle a minimum, and its search for lower states, in the DFT code, 4 runs (97 atoms): 765 to 3,362 s each on 16 vCPUs (AMD EPYC, Intel Xeon).", "rev-vdW-DF2 points that settle a saddle, and its search for lower states, in the DFT code, 11 runs (97 atoms): 954 to 3,932 s each on 16 vCPUs (AMD EPYC, Intel Xeon).", "rev-vdW-DF2 single point of a clean slab, with the search for lower states, in the DFT code (96 atoms): 542 s on 16 vCPUs (AMD EPYC).", "rev-vdW-DF2 states of a free atom in the DFT code (1 atoms): 90 s on 8 vCPUs (AMD EPYC).", "rev-vdW-DF2 single points for the adatom's vibrations in the DFT code, 3 runs (97 atoms): 424 to 623 s each on 16 vCPUs (AMD EPYC, Intel Xeon, Intel Xeon 6975P-C).", "r²SCAN+rVV10 single point of a clean slab, with the search for lower states, in the DFT code (96 atoms): 1,114 s on 32 vCPUs (AMD EPYC).", "r²SCAN+rVV10 states of a free atom in the DFT code (1 atoms): 141 s on 8 vCPUs (AMD EPYC).", "r²SCAN+rVV10 points that settle a saddle, and its search for lower states, in the DFT code, 5 runs (97 atoms): 1,839 to 7,914 s each on 32 vCPUs (AMD EPYC, Intel Xeon).", "r²SCAN+rVV10 points that settle a minimum, and its search for lower states, in the DFT code, 3 runs (97 atoms): 2,119 to 6,006 s each on 32 vCPUs (AMD EPYC, Intel Xeon).", "RPBE relaxation of a clean slab, 2 runs (96 atoms): 728 to 980 s each on 16 vCPUs (AMD EPYC).", "RPBE single point of a clean slab, with the search for lower states, in the DFT code (96 atoms): 894 s on 16 vCPUs (AMD EPYC).", "RPBE states of a free atom in the DFT code (1 atoms): 87 s on 8 vCPUs (AMD EPYC 9755).", "RPBE points that settle a saddle, and its search for lower states, in the DFT code, 5 runs (97 atoms): 2,811 to 6,544 s each on 16 vCPUs (AMD EPYC, Intel Xeon).", "RPBE points that settle a minimum, and its search for lower states, in the DFT code, 3 runs (97 atoms): 4,197 to 6,595 s each on 16 vCPUs (Intel Xeon)."]}